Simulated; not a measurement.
{"formula": "Ca3B2N4", "space_group": "Pnnm", "property": "point defect", "of": {"defect": "Li on Ca's site", "site": ["Ca", "4g", 0.2471, 0.2416, 0]}, "method": {"name": "HSE06 supercell at one k-point, with the atoms held where r²SCAN left them after a search in PBEsol, and corrected for its size", "program": "VASP 6.6.1, with our DFT code for the band gap and the permittivities, and pydefect 0.10.1 for the correction", "known_error": "Only two deep acceptors' levels were checked, which were 0.06 and 0.13 eV deeper than measured; it binds localised holes less deeply than our study in r²SCAN, by up to 2 eV in the widest gaps."}, "notes": ["Only the nearest neighbours are listed, so longer bonds may be left out.", "The remaining notes are on the crystal's structure and ground state.", "The gap in r²SCAN is typically 20 to 30% too narrow, by our tests."], "caution": "Some of these results are doubtful; see the notes after them.", "structure": {"cell": {"a": 7.354, "b": 10.429, "c": 10.191}, "sites": [["Ca", "2a", 0, 0, 0], ["Ca", "2b", 0, 0, 0.5], ["Ca", "2c", 0, 0.5, 0], ["Ca", "4g", 0.2471, 0.2416, 0], ["Ca", "8h", 0.0096, 0.7394, 0.2536], ["B", "4g", 0.259, 0.7399, 0], ["B", "8h", 0.238, 0.0043, 0.2553], ["N", "4g", 0.0773, 0.7457, 0], ["N", "4g", 0.4392, 0.728, 0], ["N", "8h", 0.2067, 0.1031, 0.1762], ["N", "8h", 0.2337, 0.4082, 0.1602]], "relaxed_in": "r²SCAN", "starting_structure": "a calculated one from the Alexandria database"}, "values": {"host_band_gap_eV": 3.57, "stable_charges": [0, -1], "further_charges_may_be_stable": true, "transition_levels": [{"charges": "0/-1", "above_valence_band_eV": null, "below_conduction_band_eV": null}]}, "ground_state": {"method": "r²SCAN", "program": "our DFT code", "energy_above_hull_meV_per_atom": 0, "magnetic_order": "none"}, "notes_on_the_results": {"notes": ["Charges from +1 to −1 were calculated, in a supercell of 108 atoms whose images lie 12.6 Å apart. There, at one mean-value k-point, away from Γ, VASP relaxed nine defect structures with PBEsol, and then, with r²SCAN, the best at each charge that the defect held. A relaxation stops, often at its first step in the second functional, once it is predicted to gain under 4 meV more in the first or 8 meV in the second, and that gain is counted. One that runs out of steps may have up to 50 meV left. The size correction (after Kumagai and Oba) uses a static permittivity of 13.5 to 14.4 by axis. Of three sites it is on the one that is lowest at a charge of −1, by 0.41 and 0.46 eV in PBEsol. Its other charges were started only there, and on another site its levels may differ. Of the five sites that Ca has, only three were calculated.", "VASP then ran HSE06 on two of the defect's structures and on the perfect cell, with the atoms held. Those are the states that were stable in r²SCAN or might become so, and the hybrid hasn't tested any other charge. The valence-band top is the perfect cell's highest level, moved by r²SCAN's step from its k-point to the true top, and the gap of 3.6 eV is HSE06's by our DFT code.", "As the Fermi level rises through the gap, the defect's charge goes from 0 to −1. (0/−1) isn't settled: at a charge of 0, the study in r²SCAN, with self-interaction taken out, traps its hole, and the hybrid binds it less than that study does, and by under 0.6 eV if at all, on a structure from that study. It isn't known whether the defect can turn positive.", "Counting from the valence-band top, the study from r²SCAN's energies, in the same gap, has (0/−1) at 0.49 eV. That study's energy at a charge of 0 isn't plain r²SCAN's, whose self-interaction tends to spread a carrier. The trapped hole's energy is taken from its orbital, as calculated in the same structure without that carrier.", "At a charge of −1, it has 6 N at 2.29 to 2.34 Å, where Ca had 6 N at 2.32 to 2.39 Å.", "With self-interaction taken out, the study in r²SCAN traps a hole 0.49 eV from the valence-band top, at a charge of 0. Methods can differ by half an eV or more on such a carrier, even on one structure.", "These further numbers aren't settled. A state at a charge of 0 isn't counted, since a carrier is bound less than in r²SCAN with its self-interaction taken out. If it is counted, then by HSE06's own states, at 0 and −1, (0/−1) lies 0.09 eV above the valence-band top.", "No starting structure put a second hole into the first one's distortion, so a state with two may lie lower than any here, which would deepen its level or add one.", "HSE06 often makes so wide a gap too narrow, by a few tenths of an eV or, in the widest, by over 2 eV, so levels may lie further from one edge or both than is given, and one just inside the true gap may be missed.", "Another form of this crystal is 3 meV per atom lower, so this one may be unstable to a distortion that this supercell can't hold."]}, "run_times": {"this_property": ["Our DFT code, r²SCAN single point (54 atoms, 3×3×3 k-mesh): 15 s on 16 vCPUs (AMD EPYC).", "Our DFT code, HSE06 single point (54 atoms, 3×3×3 k-mesh): 4.8 min on 32 vCPUs (AMD EPYC).", "Our DFT code, r²SCAN single point with band energies (54 atoms, 36 k-points, bands at 4 k-points): 28 s on 16 vCPUs (AMD EPYC).", "Our DFT code, r²SCAN DFPT Γ-point phonons, permittivity and Born charges with their ground state (54 atoms, 24 k-points, further k-points of its own for the field's response): 4.8 min on 16 vCPUs (AMD EPYC).", "pydefect, finite-size charge corrections, 16 runs: 2 to 4 s each on 4 vCPUs (AMD EPYC), summing to 43 s.", "Its runs, timed or not, include those on the perfect crystal, and the semilocal search for the defect's structures."]}}